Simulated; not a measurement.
{"formula": "CuTe", "space_group": "Pmmn", "property": "relaxed structure and formation energy", "method": {"name": "r²SCAN+rVV10", "program": "dft", "known_error": "On layered crystals in our tests, it missed measured formation enthalpies by 0.08 eV per atom and volumes by 1.9% on average. Its competing phases and elements may have used any of our builds. Put on one zero, their energies agreed within 0.13 meV per atom in nine of ten, but about one magnetic run in fifty ended in another state."}, "notes": ["A learned potential took the relaxation's first steps, and DFT finished it. No distortion of lower symmetry was looked for, except any that an order of spins or orbitals brings, so the crystal may be unstable against one.", "The values with spin–orbit coupling rest on a further run, with no atom moved. All the others leave it out.", "The hull is built from a list of measured and predicted phases of these elements, in the same method. Most of those were relaxed by a learned potential and then loosely by DFT, which in a few left the potential's cell as it was.", "In our tests the cohesive energies of 22 transition metals missed by 0.4 eV per atom on average, and a compound carries its elements' errors in proportion.", "The states at the Fermi level are averaged over about 0.1 eV.", "The formation energy is relative to fcc Cu and trigonal Te."], "values": {"formation_energy_eV_per_atom": -0.069, "energy_above_hull_meV_per_atom": 0, "cohesive_energy_eV_per_atom": 3.39, "band_gap_eV": 0.0, "states_at_fermi_level_per_eV_per_atom": 0.35, "unenhanced_sommerfeld_coefficient_mJ_per_K2_per_mol_of_atoms": 0.84, "density_g_per_cm3": 6.99, "volume_Å3_per_atom": 22.71, "magnetic_order": "none", "formation_energy_with_spin_orbit_eV_per_atom": -0.065, "band_gap_with_spin_orbit_eV": 0.0, "states_at_fermi_level_with_spin_orbit_per_eV_per_atom": 0.35, "dimensions_of_bonding": 2, "is_polar": false, "nearest_neighbours_Å": {"Cu–Te": 2.59}, "neighbours": {"Cu": "4 Te (2 at 2.59 and 2 at 2.69 Å) and 6 Cu (4 at 2.61 and 2 at 3.24 Å)", "Te": "4 Cu (2 at 2.59 and 2 at 2.69 Å)"}, "lowest_mixture_of_other_formulas": [{"formula": "Cu5Te4", "space_group": "Pmm2", "share_of_atoms": 0.9, "formation_energy_eV_per_atom": -0.076, "structure_is_from": "our own calculations"}, {"formula": "Te", "share_of_atoms": 0.1}], "energy_above_that_mixture_meV_per_atom": -1}, "measured": ["Measured at an unlisted temperature: a = 3.155 Å, b = 4.092 Å and c = 6.956 Å (Pertlik, Mineralogy and Petrology 71, 149, 2001; COD 1526237). The relaxed volume is 1.1% larger. In the measured cell, the relaxed fractional coordinates put every atom within 0.09 Å of its measured place.", "The measured enthalpy of formation is −0.122 ± 0.016 eV per atom, at 298 K, from the electromotive force of cells, taken here to be of the form with space group Pmmn (assessed by Pashinkin and Fedorov, Inorganic Materials, 2003).", "The measured standard entropy is 42.8 ± 1.1 J/(K·mol of atoms), at 298 K, from the electromotive force of cells (assessed by Pashinkin and Fedorov, Inorganic Materials, 2003).", "A measured enthalpy of formation is usually for about 298 K, and from the elements in their standard states. It includes zero-point motion and the heat that the compound and its elements take up from 0 K, which a calculated formation energy leaves out.", "Measured: cohesive energy 578 kJ/mol, or 3 eV per atom (heats of formation).", "Measured: cohesive energy 578 kJ/mol (heats of formation).", "Measured: density 7.09 g/cm³ (orthorhombic, 298 K).", "Measured: formation enthalpy -6 kcal/mol (298 K).", "Measured: formation enthalpy -23.5 kJ/mol (give or take 0.016, at 298 K, from the electromotive force of cells).", "Measured: volume 21.37 Å³/atom (diffraction)."], "structure": {"origin_choice": 2, "cell": {"a": 3.239, "b": 3.97, "c": 7.064}, "sites": [["Cu", "2a", 0.25, 0.25, 0.0349], ["Te", "2b", 0.25, 0.75, 0.2694]], "relaxed_in": "r²SCAN+rVV10", "before_relaxation": {"source": "a measured one from the Crystallography Open Database", "space_group": "Pmmn", "origin_choice": 2, "cell": {"a": 3.155, "b": 4.092, "c": 6.956}, "sites": [["Cu", "2a", 0.25, 0.25, 0.0473], ["Te", "2b", 0.25, 0.75, 0.2787]]}}, "notes_on_the_results": {"notes": ["Through its 4 Te, Cu shares edges with 4 Cu, and corners with 4 Cu (Cu–Te–Cu 74 to 100°).", "The strongest bonds, judged by their lengths, form layers, and the shortest contact between those is Te–Te at 4.14 Å.", "Another structure of this formula, one from our own calculations in space group C2/m, is level with the crystal, and its volume is about 6% larger.", "The relaxed crystal is itself among the listed phases, one from the Materials Project, and the Materials Project or the COD lists a sample in its space group.", "No lower state came from starting with parallel spins."]}, "run_times": {"relaxation_and_ground_state": ["r²SCAN+rVV10 single point, 4 runs (4 atoms): from 4 s (360 k-points, light settings) to 11 s (360 k-points, spin-polarised, light settings) on 4 vCPUs, summing to 31 s.", "r²SCAN+rVV10 relaxation, 2 runs (4 atoms): 34 s (392 k-points, 7 steps) and 41 s (2,310 k-points, 9 steps) on 4 vCPUs (AMD EPYC).", "r²SCAN+rVV10 single point with band energies (4 atoms, 480 k-points, bands at 380 k-points): 10 s on 4 vCPUs (Intel Xeon 6975P-C).", "r²SCAN+rVV10 single point with density of states (4 atoms, 1,536 k-points): 13 s on 4 vCPUs (AMD EPYC 9R45).", "r²SCAN+rVV10+SOC single point with density of states (4 atoms, 1,536 k-points): 73 s on 4 vCPUs (Intel Xeon Platinum 8488C).", "Together these used 13 vCPU-minutes."]}}